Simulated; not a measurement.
{"material": "amorphous SiO₂/largely crystalline HfO₂ with an oxide layer of 75% Sc and 25% Mo", "family": "dipole layers between amorphous silica and largely crystalline hafnia", "design": {"dopant": "Sc", "codopant": "Mo", "share": 25}, "added_cations_1e14_per_cm2": {"Mo": 1.81, "Sc": 5.44}, "method": "Learned potentials made this structure. NEP89 quenched the two films, and PET-MAD relaxed them, and then, with every mass set to 25 u, melted the middle of the stack at 5000 K, held it at 3200 K for 4.5 ps, cooled it to 1400 K in 9 ps and then to 100 K, and relaxed it. r²SCAN at 500 eV (PAW, Γ point, dipole correction) then relaxed it for up to 12 steps, towards 0.12 eV/Å. Atoms tagged 0 stayed where the potentials put them, and those tagged 2 moved as one body. The undoped stacks' and crystalline oxides' values were calculated beforehand in the DFT code, with the same PAW files. A threshold shift is the vacuum step of a blank, which is the same stack with a layer of HfO₂, less this stack's.", "check_against_measurements": "This method missed its check: for six elements, differences between mean shifts were 0.32 V off, where 0.25 was allowed and predicting no change gives 0.44. That supports a large change's direction, and not its size. The other quantities are unchecked. No measured shift was compared for Mo. Measured with Sc alone, in other stacks: −0.05 V for a whole film of its oxide, with fixed charge taken out (Adachi et al., ECS Transactions 11(4), 157, 2007).", "limits": "There is no silicon channel, gate metal or fixed charge, and the layer was put at the interface by hand. The potentials have no explicit long-range electrostatics. PET-MAD's energies favour large dipoles more than r²SCAN's do, so it probably exaggerates differences between layers. The slab's free faces can set its gap. The melt's height is fixed by an assumed volume for each oxide, which the added thickness mostly repeats.", "note": "This is one small glass. Its step scatters from glass to glass by 0.6 to 1.2 V, depending on the layer, so only the mean of many is a prediction. A state's shares are as the DFT code divides it among the atoms, and another division would give other shares.", "zero_of_the_shifts": "The blank only adds HfO₂ to HfO₂, which should shift nothing, yet its vacuum step lies 0.26 ± 0.05 V from that of the stack with no layer, for an unknown cause. So the zero of these shifts is unsure by about that much, and those from the blank were mostly more negative than the measured ones. This layer's mean shift is negative from the blank and positive from the stack with no layer, so the calculation doesn't show which way it moves a threshold.", "threshold_shift_of_all_cells_V": {"mean": -0.052, "standard_error": 0.078, "cells": 125, "mean_from_the_stack_with_no_layer": 0.204}, "r2SCAN": {"vacuum_step_hafnia_less_silica_eV": -2.017, "slab_gap_eV": 2.795, "highest_filled_state_shares": {"Si": 0.02, "O": 0.94, "Hf": 0.0, "Sc": 0.03, "Mo": 0.0}, "lowest_empty_state_shares": {"Si": 0.01, "O": 0.39, "Hf": 0.01, "Sc": 0.06, "Mo": 0.55}, "threshold_shift_V": 0.411, "largest_force_left_eV_per_angstrom": 0.063, "dopants": {"Mo": {"effective_coordination_number": 3.91, "oxygen_bond_angstrom": 1.769, "share_of_its_oxygens_on_Si": 0.25, "share_of_its_oxygens_on_Hf": 0.12}, "Sc": {"effective_coordination_number": 4.69, "oxygen_bond_angstrom": 2.047, "share_of_its_oxygens_on_Si": 0.46, "share_of_its_oxygens_on_Hf": 0.29}}, "Si_O_Si_bridges": 40, "oxygens_on_one_Si": 16, "O_O_bonds": 0}, "structure_from_the_learned_potentials": {"cell_angstrom": [10.5, 10.5, 30.0], "elements": "Si Si O O Si O O Si O Si Si Si O O O O Si Si O O O O Si O O O O O Si O Si O O O O O Si O Si O Si O O O O O O O O O Si O Si Si Si Si O Si O O O O O Si Si O O O O O O Si O Hf O Hf O O O O O O O O O Hf O Hf Hf O O O O O O Hf Hf O Hf Hf O O O O O O Hf Hf O Hf Hf Hf O O Hf O Hf O O Hf O Hf O O Hf Hf O Hf O O O O O O Hf O O O O Hf O Hf O O Sc O O Sc O Sc Sc O O Mo O O O O O O O O O O Sc Mo Sc", "tags": "01100001000110100010110101011010010101101011100000010111000111101101010122212111112121121221121211112112222111212221222222221211222111221122111111111111111111111111111", "positions_angstrom": [[4.136, 7.156, 6.65], [7.193, 10.263, 12.396], [8.171, 10.242, 13.688], [8.192, 3.64, 8.968], [0.783, 10.255, 6.302], [3.46, 0.611, 9.334], [5.888, 6.121, 8.868], [2.096, 6.191, 11.516], [10.328, 5.417, 8.246], [1.398, 2.364, 6.795], [1.23, 7.497, 6.221], [1.164, 6.817, 15.613], [8.081, 9.546, 11.165], [1.045, 3.868, 6.371], [2.8, 2.64, 10.622], [9.166, 0.664, 9.167], [3.33, 0.616, 7.726], [4.938, 7.411, 9.265], [2.642, 7.478, 12.375], [4.761, 0.127, 7.187], [6.302, 3.513, 13.65], [0.826, 2.471, 15.058], [5.347, 4.935, 7.846], [2.918, 0.162, 11.981], [4.253, 4.158, 8.755], [0.686, 10.441, 14.397], [7.31, 9.97, 7.403], [9.372, 5.252, 10.744], [9.356, 8.56, 11.155], [4.71, 5.647, 6.53], [8.834, 3.758, 10.413], [0.608, 2.029, 8.176], [0.932, 1.259, 5.666], [1.056, 0.65, 10.335], [3.703, 7.352, 8.208], [3.226, 5.074, 11.196], [5.804, 9.42, 7.471], [5.234, 3.351, 11.16], [0.98, 0.952, 15.624], [8.168, 1.87, 7.021], [10.473, 1.521, 9.564], [9.794, 10.191, 6.898], [5.917, 9.344, 12.66], [6.65, 1.26, 12.06], [1.414, 6.559, 10.108], [0.265, 6.257, 5.777], [1.03, 7.616, 7.85], [5.348, 8.243, 6.403], [2.071, 10.156, 7.32], [5.714, 8.797, 8.975], [7.937, 3.423, 7.394], [10.079, 2.747, 10.529], [8.584, 0.428, 7.645], [2.615, 1.012, 10.651], [3.899, 3.821, 10.377], [9.744, 5.821, 12.202], [6.418, 3.913, 7.218], [10.377, 4.962, 6.684], [2.784, 7.264, 5.793], [4.651, 7.366, 10.806], [9.056, 7.316, 12.25], [7.77, 3.494, 11.548], [6.119, 6.508, 13.391], [0.256, 6.779, 9.015], [6.425, 2.868, 12.165], [5.162, 10.268, 16.895], [2.973, 2.084, 7.097], [9.693, 7.84, 9.73], [0.846, 8.879, 5.45], [0.82, 5.644, 12.402], [8.918, 4.305, 6.44], [0.441, 3.874, 15.78], [3.511, 0.292, 24.485], [10.131, 7.289, 23.022], [5.997, 2.04, 22.722], [8.416, 5.521, 20.416], [5.994, 5.539, 22.729], [4.587, 7.164, 20.913], [2.637, 0.794, 15.962], [7.29, 0.513, 20.107], [7.332, 3.666, 20.261], [5.071, 1.384, 14.713], [0.746, 9.038, 22.73], [6.783, 3.121, 17.408], [0.743, 5.54, 22.735], [2.991, 5.174, 17.169], [6.92, 5.195, 15.765], [2.218, 2.04, 24.114], [5.596, 0.06, 19.04], [8.759, 3.788, 24.49], [8.72, 2.045, 22.526], [9.848, 3.836, 20.927], [9.798, 0.286, 20.831], [3.473, 2.047, 22.53], [6.93, 8.909, 18.846], [10.13, 3.789, 23.019], [3.227, 2.019, 20.397], [2.063, 3.787, 20.674], [0.638, 3.726, 19.206], [0.56, 0.326, 19.02], [5.996, 9.038, 22.726], [2.765, 6.75, 16.043], [9.587, 5.215, 18.78], [3.471, 9.037, 22.533], [3.509, 3.789, 24.488], [8.717, 5.538, 22.534], [2.217, 5.538, 24.118], [3.046, 9.042, 20.446], [3.754, 9.234, 14.367], [8.41, 9.066, 20.337], [2.216, 9.038, 24.117], [0.551, 7.435, 18.989], [8.759, 0.292, 24.48], [8.758, 7.289, 24.492], [7.466, 9.038, 24.114], [9.795, 7.215, 20.711], [10.134, 0.29, 23.013], [6.318, 3.788, 24.54], [3.468, 5.538, 22.532], [7.468, 2.04, 24.11], [3.508, 7.288, 24.487], [4.884, 0.29, 23.016], [6.32, 0.291, 24.54], [1.068, 3.788, 24.546], [3.133, 5.557, 20.487], [7.466, 5.538, 24.117], [0.943, 5.252, 15.079], [8.542, 2.068, 20.469], [1.071, 0.29, 24.54], [1.068, 7.291, 24.55], [6.318, 7.29, 24.542], [1.804, 2.021, 18.923], [4.599, 0.203, 20.836], [9.716, 9.071, 18.88], [4.88, 3.789, 23.014], [8.72, 9.035, 22.532], [4.574, 3.857, 20.825], [0.361, 7.081, 16.998], [0.746, 2.041, 22.726], [4.88, 7.287, 23.016], [9.74, 2.171, 18.909], [5.823, 7.277, 19.326], [7.283, 7.272, 20.727], [2.045, 0.294, 20.636], [8.159, 4.541, 17.389], [4.241, 3.961, 16.355], [2.009, 7.308, 20.627], [1.867, 9.311, 12.996], [0.781, 7.862, 14.463], [5.681, 3.801, 19.044], [9.641, 9.069, 14.075], [1.76, 5.58, 18.894], [0.05, 9.21, 12.074], [4.199, 0.083, 15.454], [0.297, 0.53, 16.991], [1.715, 9.083, 18.811], [9.383, 3.924, 16.057], [6.96, 5.665, 18.748], [8.286, 7.436, 14.903], [1.331, 3.896, 17.164], [8.888, 5.122, 13.424], [4.338, 5.605, 18.725], [4.711, 1.943, 18.938], [4.431, 8.864, 18.988], [4.728, 7.892, 12.616], [7.514, 6.009, 14.299], [5.838, 3.225, 15.574]]}, "structure_after_r2SCAN": {"cell_angstrom": [10.5, 10.5, 30.0], "elements": "Si Si O O Si O O Si O Si Si Si O O O O Si Si O O O O Si O O O O O Si O Si O O O O O Si O Si O Si O O O O O O O O O Si O Si Si Si Si O Si O O O O O Si Si O O O O O O Si O Hf O Hf O O O O O O O O O Hf O Hf Hf O O O O O O Hf Hf O Hf Hf O O O O O O Hf Hf O Hf Hf Hf O O Hf O Hf O O Hf O Hf O O Hf Hf O Hf O O O O O O Hf O O O O Hf O Hf O O Sc O O Sc O Sc Sc O O Mo O O O O O O O O O O Sc Mo Sc", "tags": "01100001000110100010110101011010010101101011100000010111000111101101010122212111112121121221121211112112222111212221222222221211222111221122111111111111111111111111111", "positions_angstrom": [[4.136, 7.156, 6.65], [7.15, 10.042, 12.46], [8.193, 9.956, 13.695], [8.192, 3.64, 8.968], [0.783, 10.255, 6.302], [3.46, 0.611, 9.334], [5.888, 6.121, 8.868], [2.016, 6.066, 11.543], [10.328, 5.417, 8.246], [1.398, 2.364, 6.795], [1.23, 7.497, 6.221], [0.609, 6.055, 15.787], [8.001, 9.4, 11.16], [1.045, 3.868, 6.371], [2.748, 2.64, 10.588], [9.166, 0.664, 9.167], [3.33, 0.616, 7.726], [4.938, 7.411, 9.265], [2.535, 7.351, 12.419], [4.761, 0.127, 7.187], [6.235, 3.314, 13.61], [0.402, 1.671, 15.086], [5.347, 4.935, 7.846], [2.936, 0.183, 11.963], [4.253, 4.158, 8.755], [0.738, 9.709, 14.445], [7.31, 9.97, 7.403], [9.227, 5.165, 10.829], [9.28, 8.428, 11.131], [4.71, 5.647, 6.53], [8.801, 3.663, 10.43], [0.608, 2.029, 8.176], [0.932, 1.259, 5.666], [1.05, 0.611, 10.335], [3.703, 7.352, 8.208], [3.217, 5.022, 11.214], [5.804, 9.42, 7.471], [5.204, 3.202, 11.13], [0.811, 0.222, 15.708], [8.168, 1.87, 7.021], [10.482, 1.505, 9.558], [9.794, 10.191, 6.898], [5.916, 9.071, 12.765], [6.539, 1.028, 12.144], [1.359, 6.518, 10.149], [0.265, 6.257, 5.777], [1.03, 7.616, 7.85], [5.348, 8.243, 6.403], [2.071, 10.156, 7.32], [5.714, 8.797, 8.975], [7.937, 3.423, 7.394], [10.117, 2.742, 10.515], [8.584, 0.428, 7.645], [2.604, 1.019, 10.629], [3.891, 3.781, 10.363], [9.66, 5.679, 12.291], [6.418, 3.913, 7.218], [10.377, 4.962, 6.684], [2.784, 7.264, 5.793], [4.568, 7.361, 10.787], [9.012, 7.203, 12.276], [7.754, 3.184, 11.514], [5.836, 6.074, 13.272], [0.256, 6.779, 9.015], [6.376, 2.647, 12.132], [4.932, 9.556, 16.916], [2.973, 2.084, 7.097], [9.614, 7.75, 9.698], [0.846, 8.879, 5.45], [0.752, 5.455, 12.41], [8.918, 4.305, 6.44], [0.015, 3.062, 15.823], [2.965, -0.662, 24.522], [9.585, 6.335, 23.059], [5.451, 1.086, 22.759], [7.888, 4.574, 20.463], [5.449, 4.585, 22.766], [4.059, 6.243, 20.938], [2.462, 0.334, 16.065], [6.81, -0.422, 20.151], [6.838, 2.704, 20.262], [4.963, 0.95, 14.841], [0.2, 8.084, 22.766], [6.315, 2.571, 17.282], [0.198, 4.586, 22.772], [2.425, 4.381, 17.124], [6.59, 4.827, 15.784], [1.672, 1.086, 24.151], [5.135, -0.858, 19.08], [8.214, 2.834, 24.527], [8.174, 1.091, 22.563], [9.336, 2.872, 20.964], [9.299, -0.657, 20.891], [2.927, 1.093, 22.567], [6.449, 7.978, 18.896], [9.585, 2.835, 23.056], [2.782, 1.101, 20.421], [1.563, 2.853, 20.724], [0.16, 2.774, 19.255], [0.121, -0.616, 19.057], [5.45, 8.084, 22.764], [2.161, 6.165, 16.347], [9.094, 4.276, 18.855], [2.926, 8.083, 22.57], [2.963, 2.835, 24.525], [8.172, 4.584, 22.57], [1.671, 4.584, 24.156], [2.554, 8.094, 20.464], [3.636, 8.937, 14.299], [7.912, 8.142, 20.377], [1.671, 8.084, 24.154], [0.039, 6.482, 19.08], [8.214, -0.662, 24.517], [8.212, 6.335, 24.529], [6.92, 8.084, 24.152], [9.271, 6.272, 20.757], [9.588, -0.664, 23.05], [5.772, 2.834, 24.577], [2.922, 4.584, 22.569], [6.922, 1.086, 24.147], [2.962, 6.334, 24.524], [4.338, -0.664, 23.052], [5.775, -0.663, 24.577], [0.522, 2.834, 24.583], [2.637, 4.613, 20.504], [6.92, 4.584, 24.154], [0.752, 4.432, 15.279], [8.076, 1.123, 20.501], [0.525, -0.664, 24.577], [0.522, 6.337, 24.586], [5.772, 6.336, 24.579], [1.373, 1.098, 18.971], [4.093, -0.72, 20.867], [9.235, 8.163, 18.936], [4.334, 2.835, 23.052], [8.174, 8.081, 22.569], [4.073, 2.926, 20.844], [-0.332, 6.092, 17.106], [0.2, 1.087, 22.764], [4.335, 6.333, 23.053], [9.301, 1.176, 18.95], [5.323, 6.368, 19.373], [6.76, 6.351, 20.793], [1.552, -0.648, 20.648], [7.745, 3.957, 17.324], [3.762, 3.424, 16.129], [1.497, 6.368, 20.688], [1.841, 9.268, 12.764], [0.113, 7.01, 14.632], [5.235, 2.926, 19.025], [9.521, 8.572, 14.018], [1.252, 4.656, 18.944], [0.021, 9.03, 11.996], [4.039, -0.349, 15.522], [0.084, -0.362, 16.99], [1.227, 8.108, 18.848], [8.955, 3.254, 15.972], [6.489, 4.788, 18.825], [7.824, 7.068, 14.797], [0.838, 2.955, 17.239], [8.757, 4.932, 13.443], [3.834, 4.665, 18.728], [4.293, 1.043, 18.956], [3.949, 7.97, 18.991], [4.663, 7.666, 12.642], [7.194, 5.57, 14.249], [5.488, 2.89, 15.467]]}, "run_times": ["melt and quench of 2 cells with the learned potential PET-MAD, 64 runs (167 atoms): 2,486 to 5,265 s each on 4 vCPUs (AMD EPYC, Intel Xeon).", "r²SCAN relaxation, 127 runs (167 atoms): 100 to 968 s each on 16 vCPUs (AMD EPYC, Intel Xeon).", "HSE06 single point, 4 runs (167 atoms): 435 to 449 s each on 16 vCPUs (AMD EPYC)."]}